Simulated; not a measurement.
{"formula": "TiIrSe4", "space_group": "C2/m", "property": "Mössbauer parameters", "of": {"nucleus": "193Ir"}, "method": {"name": "r²SCAN+rVV10", "program": "dft", "known_error": "These runs use's own PAW data, which differ from the ground state's."}, "notes": ["Spin–orbit coupling is left out, which can move the gradients at and beside Ir. In our tests it moved some heavy elements' by next to nothing, and Bi's in Bi₂Se₃ by over half."], "values": {"sites": {"Ir": {"isomer_shift_mm_per_s": -0.82, "quadrupole_splitting_mm_per_s": 2.26, "Vzz_1e21_V_per_m2": 14.6, "asymmetry": 0.08, "Vzz_axis": "along c"}}}, "structure": {"cell": {"a": 13.328, "b": 3.6, "c": 5.78, "beta": 113.37}, "sites": [["Ti", "2a", 0, 0, 0], ["Ir", "2d", 0, 0.5, 0.5], ["Se", "4i", 0.1236, 0, 0.4638], ["Se", "4i", 0.373, 0, 0.0415]], "relaxed_in": "r²SCAN+rVV10", "starting_structure": "a calculated one from the Alexandria database"}, "ground_state": {"method": "r²SCAN+rVV10", "program": "dft", "energy_above_hull_meV_per_atom": 85, "magnetic_order": "none"}, "notes_on_the_results": {"notes": ["The parameters are for atoms at rest. Velocities are for the γ ray of 73 keV. The splitting has the sign of eQVzz, for the ground level's tabulated quadrupole moment Q of +751 mb (Stone, IAEA, INDC(NDS)-0833, 2021).", "By Löwdin's projections in the DFT code, Ir's d orbitals hold 7.87 electrons, and dxy + dx²−y² − (dxz + dyz)/2 − dz² is +0.05, with z along the axis of Vzz. These counts move charge from anions to cations, so they compare only between sites with like neighbours, and to about 0.03 electron. A positive imbalance makes Vzz more positive, but uneven p orbitals, which aren't counted, often outweigh it.", "The isomer shift is against Ir metal, from the density at the nucleus by a straight line that is fitted to the measured shifts of 7 sites. So few sites make the known error itself unsure, and five of them are complex ions, which we calculated in salts of our own choice."]}, "run_times": {"this_property": ["r²SCAN+rVV10 single point with electric field gradients (6 atoms, 3,136 k-points): 56 s on 16 vCPUs (Intel Xeon).", "r²SCAN+rVV10 single point with electric field gradients on a coarser k-mesh as a check (6 atoms, 1,536 k-points): 2.5 min on 4 vCPUs (Intel Xeon).", "r²SCAN+rVV10 single point (6 atoms, 768 k-points): 15 s on 16 vCPUs (AMD EPYC).", "Together these used 29 vCPU-minutes."]}}